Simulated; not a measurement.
{"title": "The residual resistivity of NiSi2 (fluorite) with O between the sites, 5.8 for each 100 of all its sites", "composition, at.%": {"Ni": 31.5, "Si": 63.0, "O": 5.5}, "the perfect crystal": "NiSi2 (fluorite), Fm-3m (225)", "series": ["The residual resistivity of NiSi2 (fluorite) with O between the sites", "The residual resistivity of NiSi2 (fluorite) with defects, about 6 for each 100 of all the crystal's sites", "The residual resistivity of conductors with O between the sites, about 6 for each 100 of all the crystal's sites"], "method": "The Kubo–Greenwood formula, summed by our own script on the levels and velocities of plane-wave PAW DFT in VASP 6.6.1, in r²SCAN, PBEsol and LDA, all on structures that PBEsol relaxed at 520 eV on 2×2×2 k-points. Each method has one self-consistent run on each cell, on 8 other inequivalent k-points, at 400 eV, with a Gaussian smearing of 0.1 eV and the PBE PAW datasets O, Si and Ni. These cells have no spin, since PBEsol, begun with parallel moments, had kept none over 0.15 μB by the end of its relaxation, though its iterations can lose weak ones. A periodic cell conducts perfectly by itself, so each one's conductivity, as a mean over directions, was summed with an added scattering rate η of 0.1 to 0.5 eV (a Lorentzian's half width), and fitted to 1/(ρ + aη) + cη. The result is the cells' mean ρ, and the extrapolation is our own. The atoms are at rest, so it leaves out phonons, as well as grain boundaries, surfaces, spin–orbit coupling and localisation beyond the cell.", "structures found by": "Three supercells of different shapes each had 69 Ni and 138 Si sites. In each, 12 O atoms were put at random, but at least 2.45 Å apart, on images of one place. That place is the lowest that the learned potential PET-MAD found for a lone one, by relaxing it from 5 holes and points between neighbours. Each cell was shaken and relaxed on PET-MAD, and PBEsol then relaxed its atoms and its cell. The disorder is frozen in, and wasn't annealed. We didn't calculate whether the crystal would hold so much, or would hold it in this form, so a real film may instead have other defects, clusters or a second phase.", "our tests": "We compared about 680 of our results with about 3 defects for each 100 sites, in PBEsol, with the dilute limit by another method and program, which they needn't match exactly. In hosts with ample carriers, about 530 defects with no spin gave a median of 0.99 times that limit, with four fifths between 0.78 and 1.22 times, and all between 0.3 and 2.5. Another 70 weak scatterers, whose limit is under 5 µΩ·cm, gave 0.8 to 2.3 times, and 34 that were run with spin 0.2 to 1.9. In semimetals and other hosts with few carriers, 46 gave 0.1 to 3.3 times. That leaves out the cases that we call unresolved and ten whose guests lay in another place, and no larger amount was compared. The functionals share these errors, so their spread is no bound on them.", "lab check": "This method narrowly passed its lab check on crystals. r²SCAN (or PBEsol, for three with moments) was off by a factor of 1.32 on average, where our limit for passing is 1.35, against the measured residual resistivities of 21 crystals with 2 to 26% of vacancies or solutes. It gave 0.6 to 1.3 times the measured value, but 3.5 times for one nitride whose perfect crystal is unstable. It put in the right order all ten pairs that differ only in amount, and whose measured values differ by over 20%. None had interstitials or exchanged atoms, and none was of NiAl, TiN, Ru, Mo, Rh or Ir.", "doubts": ["Some of these results are doubtful; see the notes after them."], "results": {"r²SCAN": {"the residual resistivity, in µΩ·cm": 138, "the same from each cell alone, µΩ·cm": [133, 140, 142], "the same from η of 0.2 to 0.6 eV, µΩ·cm": 140, "the same for the perfect crystal, which should give zero, µΩ·cm": 1.5, "states at the Fermi level, per eV and atom": 0.26, "the perfect crystal's states there": 0.26}, "PBEsol": {"the residual resistivity, in µΩ·cm": 121, "the same from each cell alone, µΩ·cm": [114, 118, 132], "the same from η of 0.2 to 0.6 eV, µΩ·cm": 123, "the same for the perfect crystal, which should give zero, µΩ·cm": 0.9, "states at the Fermi level, per eV and atom": 0.29, "the perfect crystal's states there": 0.3}, "LDA": {"the residual resistivity, in µΩ·cm": 117, "the same from each cell alone, µΩ·cm": [109, 113, 129], "the same from η of 0.2 to 0.6 eV, µΩ·cm": 119, "the same for the perfect crystal, which should give zero, µΩ·cm": 0.8, "states at the Fermi level, per eV and atom": 0.29, "the perfect crystal's states there": 0.31}}, "the methods' range, as % of their mean": 17, "the resistivity over the number of defects for each 100 of all the sites, µΩ·cm": {"r²SCAN": 24, "PBEsol": 21, "LDA": 20}, "each element's rough share of the states at the Fermi level within the atoms' spheres, in r²SCAN, %": {"Ni": 66, "Si": 32, "O": 2}, "the relaxed cells, in PBEsol": {"density, g/cm³": 4.75, "the perfect crystal's density, g/cm³": 4.87, "swelling over the perfect crystal with as many sites, % by volume (unsure by 0.5 points or more)": 5.0, "a guest's mean number of host atoms within 1.25 times its distance from the second nearest": {"Si": 2.0, "Ni": 1.0}, "the largest principal strain of any cell against the perfect crystal, at equal volumes, % (unsure by up to 2 points)": 1.2, "rms move of the atoms from their sites, Å": 0.23, "shortest and typical distance from an atom of the first element to the nearest of the second, Å": {"O–O": [2.48, 3.31], "O–Ni": [1.88, 1.92], "O–Si": [1.65, 1.69], "Ni–Ni": [3.33, 3.67], "Ni–Si": [2.13, 2.28], "Si–Si": [2.31, 2.57]}}, "the first cell": {"vectors, Å": [[5.507, -8.271, 8.224], [-10.869, -8.164, -2.731], [8.263, -8.292, -10.987]], "atoms, Å": [["O", -2.59, -17.52, 1.52], ["O", -1.57, -9.29, -5.49], ["O", 2.79, -12.21, -9.38], ["O", 0.12, -18.18, -3.86], ["O", 1.1, -8.37, -1.56], ["O", 5.32, -17.35, -1.38], ["O", 4.3, -15.65, 0.09], ["O", -0.96, -9.72, -0.16], ["O", 2.83, -6.56, 3.84], ["O", 7.07, -19.18, -4.65], ["O", 7.1, -8.26, -9.88], ["O", 2.74, -15.21, -9.3], ["Si", 1.25, -14.82, -9.99], ["Si", 4.27, -12.39, -6.8], ["Si", 4.37, -12.51, -9.87], ["Si", 6.84, -9.68, -6.79], ["Si", 6.61, -9.77, -9.3], ["Si", -1.3, -15.19, -9.59], ["Si", 1.38, -17.87, -6.9], ["Si", 4.25, -15.2, -4.13], ["Si", 4.28, -15.21, -6.84], ["Si", 6.98, -12.5, -4.06], ["Si", 6.94, -12.42, -6.84], ["Si", -1.26, -17.86, -6.89], ["Si", -1.28, -17.87, -9.6], ["Si", 1.5, -15.08, -6.9], ["Si", 4.13, -17.9, -4.15], ["Si", 7.01, -15.25, -1.32], ["Si", 6.98, -15.16, -4.1], ["Si", 9.65, -12.53, -1.31], ["Si", 9.66, -12.49, -4.11], ["Si", 1.59, -17.6, -4.45], ["Si", 6.98, -17.98, -1.36], ["Si", 4.04, -6.92, -6.66], ["Si", 9.6, -15.27, -1.34], ["Si", -3.96, -12.46, -9.45], ["Si", 1.53, -20.68, -4.07], ["Si", 3.82, -18.12, -1.61], ["Si", -1.45, -12.43, -9.5], ["Si", 1.55, -9.74, -6.55], ["Si", -1.31, -15.03, -6.97], ["Si", 1.63, -12.53, -4.08], ["Si", 1.55, -12.49, -6.83], ["Si", 4.25, -9.67, -4.01], ["Si", 4.14, -9.67, -6.58], ["Si", -3.99, -15.14, -6.79], ["Si", -4.04, -15.15, -9.49], ["Si", -1.22, -12.45, -6.81], ["Si", 1.42, -15.09, -4.22], ["Si", 4.2, -12.41, -1.38], ["Si", 4.25, -12.46, -4.07], ["Si", 6.92, -9.73, -1.36], ["Si", 6.92, -9.7, -4.02], ["Si", -1.29, -15.11, -4.14], ["Si", 1.39, -17.9, -1.27], ["Si", 3.8, -14.81, 1.49], ["Si", 3.91, -14.98, -1.45], ["Si", 6.87, -12.57, 1.24], ["Si", 6.95, -12.51, -1.34], ["Si", -1.29, -18.02, -1.41], ["Si", -1.41, -17.62, -4.35], ["Si", 1.37, -15.09, -1.38], ["Si", 1.51, -6.93, -6.68], ["Si", -6.76, -12.42, -6.84], ["Si", 9.66, -12.65, 1.36], ["Si", 1.41, -17.78, 1.36], ["Si", -4.03, -12.33, -6.78], ["Si", -1.04, -9.94, -4.01], ["Si", -0.93, -10.0, -6.89], ["Si", 1.31, -6.85, -4.09], ["Si", -1.32, -12.43, -4.08], ["Si", 1.84, -9.82, -1.06], ["Si", 1.42, -9.74, -4.04], ["Si", 4.23, -6.89, -1.3], ["Si", 4.19, -6.94, -3.96], ["Si", -4.0, -12.27, -4.17], ["Si", -1.3, -15.08, -1.39], ["Si", 1.49, -12.29, 1.47], ["Si", 1.39, -12.37, -1.52], ["Si", 4.34, -9.64, 1.45], ["Si", 4.26, -9.64, -1.29], ["Si", -3.95, -15.05, -1.37], ["Si", -3.95, -15.09, -4.07], ["Si", -1.22, -12.36, -1.44], ["Si", 1.32, -15.03, 1.27], ["Si", 4.23, -12.39, 4.07], ["Si", 4.16, -12.33, 1.31], ["Si", 6.77, -9.95, 3.81], ["Si", 6.92, -9.76, 1.35], ["Si", -1.24, -14.98, 1.35], ["Si", 1.39, -4.27, -4.14], ["Si", -6.75, -9.49, -4.13], ["Si", -1.09, -18.14, 1.04], ["Si", -4.14, -6.73, -4.06], ["Si", -4.15, -9.54, -4.11], ["Si", -1.4, -6.72, -1.45], ["Si", -1.46, -6.75, -4.15], ["Si", 1.45, -4.09, -1.42], ["Si", -4.0, -12.27, -1.38], ["Si", -1.47, -9.29, 1.42], ["Si", -1.7, -9.22, -1.61], ["Si", 1.49, -6.73, 1.32], ["Si", 1.63, -6.8, -1.12], ["Si", -6.62, -12.22, -1.47], ["Si", -6.73, -12.32, -4.12], ["Si", -4.1, -9.48, -1.4], ["Si", -1.21, -12.33, 1.37], ["Si", 1.59, -9.52, 4.04], ["Si", 1.56, -9.6, 1.44], ["Si", 4.36, -7.08, 4.37], ["Si", 4.32, -6.74, 1.43], ["Si", -4.0, -12.22, 1.29], ["Si", -1.21, -14.99, 4.1], ["Si", -4.04, -3.95, -1.53], ["Si", 1.51, -12.34, 4.02], ["Si", 4.31, -9.76, 6.9], ["Si", 4.22, -9.63, 4.2], ["Si", -4.02, -14.94, 4.01], ["Si", -3.95, -14.92, 1.41], ["Si", -1.23, -12.32, 3.97], ["Si", -9.4, -9.53, -4.17], ["Si", -6.88, -6.86, -1.5], ["Si", -6.8, -9.54, -1.38], ["Si", 4.27, -14.81, -9.87], ["Si", -4.09, -6.72, -1.51], ["Si", -1.26, -4.14, 1.36], ["Si", -1.32, -4.05, -1.41], ["Si", -9.45, -9.57, -1.43], ["Si", -4.03, -9.52, 1.37], ["Si", 6.92, -15.15, -6.91], ["Si", -1.28, -6.76, 1.31], ["Si", 9.6, -12.37, -6.94], ["Si", 1.34, -4.02, 1.27], ["Si", 1.49, -17.9, -9.58], ["Si", -4.03, -12.24, 4.04], ["Si", 6.63, -17.76, -3.87], ["Si", -1.22, -9.49, 4.01], ["Si", 9.7, -15.27, -4.09], ["Si", 1.31, -7.1, 4.35], ["Si", 1.45, -20.62, -6.9], ["Si", -6.75, -12.15, 1.3], ["Si", 4.31, -17.93, -6.85], ["Si", 6.62, -20.71, -4.11], ["Si", 4.15, -9.63, -9.49], ["Si", 9.74, -17.96, -4.1], ["Si", 12.06, -15.05, -1.05], ["Si", 12.5, -15.11, -4.13], ["Si", 4.07, -20.78, -4.25], ["Si", -1.2, -15.1, -12.42], ["Si", 1.16, -12.35, -9.82], ["Ni", 0.13, -16.53, -10.94], ["Ni", 2.75, -13.62, -11.49], ["Ni", 5.62, -11.02, -10.91], ["Ni", 0.06, -19.24, -8.22], ["Ni", 2.88, -16.69, -8.06], ["Ni", 5.56, -13.76, -8.25], ["Ni", 8.22, -10.97, -8.28], ["Ni", 2.79, -19.25, -5.51], ["Ni", 5.63, -16.54, -5.47], ["Ni", 8.33, -13.84, -5.53], ["Ni", 5.16, -19.48, -2.8], ["Ni", 8.3, -16.65, -2.78], ["Ni", 11.02, -13.89, -2.73], ["Ni", -2.64, -13.87, -10.95], ["Ni", -2.65, -16.52, -8.2], ["Ni", 0.11, -13.71, -8.31], ["Ni", 2.85, -10.87, -7.96], ["Ni", 5.28, -8.28, -7.93], ["Ni", 0.02, -16.28, -5.69], ["Ni", 2.96, -13.84, -5.48], ["Ni", 5.62, -11.08, -5.37], ["Ni", 0.2, -19.52, -2.51], ["Ni", 2.71, -16.47, -2.8], ["Ni", 5.57, -13.9, -2.65], ["Ni", 8.32, -11.12, -2.68], ["Ni", 5.96, -16.67, 0.31], ["Ni", 8.31, -13.92, 0.0], ["Ni", -5.34, -13.78, -8.11], ["Ni", -2.64, -10.95, -8.07], ["Ni", -2.65, -13.74, -5.48], ["Ni", 0.26, -11.35, -5.37], ["Ni", 2.79, -8.27, -5.21], ["Ni", -2.6, -16.53, -2.71], ["Ni", 0.07, -13.8, -2.81], ["Ni", 2.87, -11.02, -2.74], ["Ni", 5.57, -8.3, -2.64], ["Ni", 0.02, -16.45, -0.05], ["Ni", 2.63, -13.54, -0.05], ["Ni", 5.58, -11.08, -0.04], ["Ni", 5.48, -13.79, 2.64], ["Ni", 8.23, -11.39, 2.57], ["Ni", -5.47, -10.94, -5.51], ["Ni", -3.0, -7.99, -5.47], ["Ni", -5.26, -13.64, -2.81], ["Ni", -2.68, -10.93, -2.77], ["Ni", -0.23, -8.16, -2.95], ["Ni", 2.76, -5.59, -2.68], ["Ni", -2.62, -13.63, -0.03], ["Ni", 0.31, -11.15, 0.01], ["Ni", 3.08, -8.21, 0.24], ["Ni", -2.57, -16.2, 2.87], ["Ni", 0.13, -13.69, 2.71], ["Ni", 2.95, -10.96, 2.76], ["Ni", 5.61, -8.21, 2.84], ["Ni", 5.63, -11.06, 5.41], ["Ni", -8.05, -10.91, -2.79], ["Ni", -5.46, -8.16, -2.72], ["Ni", -2.69, -5.34, -2.78], ["Ni", -5.34, -10.84, -0.06], ["Ni", -2.89, -7.96, -0.02], ["Ni", 0.04, -5.45, -0.13], ["Ni", -5.4, -13.51, 2.64], ["Ni", -2.58, -10.9, 2.65], ["Ni", 0.13, -8.12, 2.62], ["Ni", 2.79, -5.18, 2.51], ["Ni", -2.66, -13.65, 5.34], ["Ni", 0.28, -10.88, 5.15], ["Ni", 2.93, -8.41, 5.71], ["Ni", -5.13, -16.43, 5.29]]}, "notes_on_the_results": {"doubts": ["A relaxation stopped early, with forces of up to 1.53 eV/Å and pressures of up to 0.6 GPa."]}, "run_times": ["relaxations with the learned potential PET-MAD, and not DFT, 5 runs (55 to 219 atoms): 50 to 108 s each on 4 vCPUs (AMD EPYC, Intel Xeon).", "PBEsol test for moments, in VASP, 4 runs (207 to 219 atoms): 1,336 to 1,673 s each on 32 vCPUs (AMD EPYC, Intel Xeon).", "PBEsol relaxation, in VASP, 11 runs (207 to 219 atoms): 617 to 7,243 s each on 32 vCPUs (AMD EPYC, Intel Xeon).", "r²SCAN single point with optical matrix elements, in VASP, 6 runs (207 to 219 atoms): 1,464 to 3,194 s each on 32 vCPUs (AMD EPYC, Intel Xeon).", "PBEsol single point with optical matrix elements, in VASP, 6 runs (207 to 219 atoms): 966 to 3,133 s each on 32 vCPUs (AMD EPYC, Intel Xeon).", "LDA single point with optical matrix elements, in VASP, 6 runs (207 to 219 atoms): 966 to 2,823 s each on 32 vCPUs (AMD EPYC, Intel Xeon)."]}